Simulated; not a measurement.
{"material": "amorphous Sb₃₈Ge₂₉Se₃₃", "family": "infrared chalcogenide glasses", "design": {"base": "Se", "second": "Ge", "second_percent": 29, "third": "Sb", "third_percent": 38, "fourth": null, "fourth_percent": 0}, "nominal_atomic_percent": {"Ge": 29.0, "Sb": 38.0, "Se": 33.0}, "method": "One cell of this glass, which learned potentials quenched from the melt and DFT then relaxed. One cell's values scatter about the glass's. The melts were cooled under a load, which was chosen to bring six trial glasses near their measured densities. So fast a quench leaves more disorder than a real glass has, and the composition may really crystallise or unmix. VASP then calculated the cells in r²SCAN+rVV10 at one k-point, without spin. A learned potential proposes how the ions follow a strain or a field, and directions in which it slides are pinned. That can leave one cell's modulus a fifth too high. The moduli are Voigt's averages, an upper bound. Neighbours are counted within 0.4 Å of the sum of their covalent radii but not across four-membered rings, and their means are over the atoms. The mean bond length averages each kind of bond's median. The formation energy is from the elements' crystals and molecules, with no correction. The electrons' responses are plain r²SCAN's. The spectrum is of independent electrons on a finer mesh, with the empty bands raised by HSE06's shift. Tauc's line is fitted where α is 100,000 to 400,000 per cm. The index is at 1550 nm, from that spectrum alone. The index leaves out the defects' absorption, below the Tauc gap or under 0.25 eV in r²SCAN. A nearly gapless cell's index can be a fifth from the others'.", "check_against_measurements": {"summary": "Against measurements on chalcogenide films and glasses, this method's mean error, and its root-mean-square error in a change, were: density 3% low and 4% (32 cases, and 1 with no value); Young's modulus 14% low and 20% (32 cases); index 7% high and 11% (18 cases); dielectric constant κ 4% high and 24% (8 cases, and 2 with no value); Tauc gap 22% low and 29% (27 cases). Over amorphous materials of all sorts, they were 1% high and 2% for 50 bond lengths, and 1% high and 13% for 53 coordination numbers. Between like materials the Tauc gap did no better than predicting no change. There were too few cases to judge dielectric constant κ. No formation energy or thermal conductivity was compared.", "properties": {"density": {"bar": "met", "least_change_taken_as_resolved": "10%"}, "Young's modulus": {"bar": "missed, with an error in a change of 20%, against a bar of 13% and 44% for predicting no change", "least_change_taken_as_resolved": "22%"}, "refractive index": {"bar": "missed, with an error in a change of 11%, against a bar of 3.5% and 22% for predicting no change", "least_change_taken_as_resolved": "13%"}, "mean bond length": {"bar": "missed, with an error in a change of 2.7% among films, against a bar of 2% and 22% for predicting no change", "least_change_taken_as_resolved": "4%"}, "mean coordination number": {"bar": "missed, with an error in a change of 13% (15% among films), against a bar of 10% and 69% for predicting no change", "least_change_taken_as_resolved": "17%"}}, "failed": {"Tauc gap, between like materials": "an error in a change of 29%, against a bar of 9% and 24% for predicting no change"}}, "atoms_in_the_cell": {"Ge": 29, "Sb": 38, "Se": 33}, "density_g_per_cm3": 5.336, "youngs_modulus_gpa": 31.973, "mean_coordination": 3.06, "mean_bond_length_angstrom": 2.635, "formation_energy_ev_per_atom": -0.015, "refractive_index": 4.495, "bulk_modulus_gpa": 24.167, "shear_modulus_gpa": 12.494, "hse06_gap_between_levels_at_gamma_ev": 0.312, "failures": ["It gave no response to a field. Its gap in r²SCAN is under 0.25 eV, which is too narrow for a finite field."], "structure_from_the_learned_potential": {"cubic_cell_side_angstrom": 14.23, "positions_angstrom": {"Ge": [[7.892, 12.906, 8.039], [9.775, 3.343, 1.413], [7.146, 1.154, 2.5], [4.746, 6.243, 3.851], [13.766, 11.694, 11.666], [2.488, 7.337, 2.952], [12.79, 8.034, 6.839], [11.061, 2.686, 4.397], [13.532, 11.573, 6.039], [8.393, 7.27, 5.825], [11.304, 3.581, 6.768], [8.058, 6.739, 9.748], [8.263, 9.989, 10.932], [12.812, 12.956, 4.099], [7.509, 11.313, 6.027], [4.643, 5.997, 11.135], [0.776, 2.509, 8.636], [3.146, 1.582, 12.217], [4.331, 13.039, 5.206], [10.9, 1.57, 8.187], [0.053, 12.787, 8.035], [0.946, 12.359, 0.703], [2.603, 6.488, 14.113], [4.025, 13.945, 9.294], [9.401, 7.845, 11.538], [12.931, 12.05, 1.768], [3.811, 13.432, 2.852], [6.777, 0.99, 7.654], [13.562, 1.368, 1.757]], "Sb": [[9.823, 11.859, 9.786], [10.019, 4.242, 11.266], [6.955, 9.001, 3.018], [6.306, 7.927, 0.41], [5.028, 10.508, 5.491], [13.827, 4.904, 13.447], [1.415, 10.064, 5.585], [9.081, 1.737, 10.156], [11.328, 10.039, 0.931], [12.709, 6.675, 4.534], [5.22, 4.35, 6.946], [12.932, 14.227, 12.062], [3.04, 1.681, 2.272], [9.293, 12.03, 0.427], [3.795, 10.597, 8.057], [9.263, 7.366, 3.251], [6.723, 13.84, 11.938], [13.217, 0.639, 9.27], [8.565, 11.417, 3.438], [6.455, 8.857, 9.239], [9.001, 7.197, 14.099], [0.511, 4.74, 5.355], [1.07, 8.199, 7.795], [8.366, 4.45, 13.682], [5.769, 2.138, 12.69], [5.147, 12.3, 13.675], [7.322, 10.437, 13.388], [13.513, 4.602, 7.906], [1.669, 3.481, 10.984], [1.429, 0.793, 0.04], [10.417, 0.01, 4.193], [2.55, 13.331, 7.205], [9.466, 5.551, 7.695], [12.354, 3.719, 2.227], [12.102, 7.758, 11.596], [10.876, 9.698, 3.763], [0.129, 8.711, 3.39], [9.792, 13.759, 11.964]], "Se": [[2.521, 11.524, 2.291], [5.752, 0.672, 5.461], [12.486, 3.497, 11.64], [4.364, 5.101, 13.315], [7.607, 3.16, 6.858], [5.339, 2.374, 1.126], [0.193, 0.529, 3.875], [2.645, 13.701, 11.182], [3.027, 5.187, 9.591], [5.958, 6.876, 6.051], [4.337, 3.949, 4.544], [12.091, 6.71, 14.077], [8.861, 1.214, 0.722], [1.198, 10.811, 13.145], [8.554, 9.382, 7.106], [6.033, 12.977, 1.918], [11.766, 10.36, 11.848], [11.828, 10.246, 6.976], [8.926, 3.628, 3.665], [6.656, 4.916, 10.381], [0.597, 11.07, 9.586], [1.772, 5.299, 1.778], [1.06, 6.854, 12.385], [6.326, 5.778, 2.173], [4.772, 8.316, 11.329], [3.159, 8.528, 0.904], [11.246, 7.27, 8.517], [5.574, 12.105, 9.393], [2.246, 6.455, 6.243], [10.21, 13.874, 6.839], [2.134, 1.867, 6.84], [11.856, 14.076, 0.995], [5.109, 1.814, 9.235]]}}, "structure_relaxed_by_dft": {"cubic_cell_side_angstrom": 14.271, "positions_angstrom": {"Ge": [[7.846, 12.878, 8.066], [9.887, 3.273, 1.369], [7.085, 1.179, 2.433], [4.837, 6.196, 3.752], [13.836, 11.711, 11.748], [2.579, 7.773, 3.035], [12.76, 8.111, 6.876], [11.351, 2.666, 4.363], [13.512, 11.659, 6.11], [8.394, 7.191, 5.998], [11.342, 3.574, 6.776], [8.041, 6.793, 9.905], [8.154, 10.056, 10.977], [12.806, 12.955, 4.104], [7.664, 11.269, 6.026], [4.634, 5.983, 11.23], [0.753, 2.519, 8.694], [3.206, 1.535, 12.26], [4.419, 13.081, 5.195], [11.021, 1.57, 8.229], [0.07, 12.818, 8.097], [0.963, 12.337, 0.735], [2.584, 6.667, 14.205], [4.051, 14.099, 9.173], [9.417, 7.953, 11.656], [12.972, 11.94, 1.81], [3.835, 13.517, 2.852], [6.922, 0.982, 7.593], [13.539, 1.193, 1.636]], "Sb": [[9.722, 11.963, 9.894], [10.208, 4.28, 11.365], [6.91, 9.023, 3.044], [6.362, 7.754, 0.503], [5.099, 10.545, 5.562], [14.028, 4.835, 13.456], [1.286, 10.125, 5.441], [9.171, 1.83, 10.167], [11.388, 9.871, 1.02], [12.632, 6.717, 4.603], [5.289, 4.267, 6.865], [12.994, 14.27, 12.18], [2.897, 1.66, 2.241], [9.28, 11.796, 0.325], [3.77, 10.707, 8.081], [9.277, 7.448, 3.398], [6.67, 14.028, 11.881], [13.306, 0.6, 9.401], [8.405, 11.555, 3.248], [6.38, 8.816, 9.282], [9.133, 7.275, 14.233], [0.424, 4.801, 5.4], [1.074, 8.287, 7.656], [8.49, 4.507, 13.75], [5.742, 2.241, 12.827], [5.073, 12.448, 13.591], [7.103, 10.38, 13.418], [13.517, 4.612, 7.999], [1.739, 3.466, 11.052], [1.343, 0.697, 14.204], [10.46, 0.034, 4.281], [2.529, 13.432, 7.135], [9.485, 5.567, 7.95], [12.499, 3.58, 2.026], [12.136, 7.792, 11.595], [10.764, 9.954, 3.836], [14.115, 8.781, 3.306], [9.662, 13.893, 12.084]], "Se": [[2.6, 11.562, 2.302], [5.899, 0.634, 5.411], [12.604, 3.326, 11.773], [4.199, 5.079, 13.392], [7.734, 3.107, 6.714], [5.192, 2.481, 1.196], [0.175, 0.501, 3.789], [2.754, 13.75, 11.111], [3.123, 5.107, 9.595], [5.965, 6.816, 6.11], [4.31, 3.875, 4.542], [12.107, 6.532, 13.975], [8.83, 1.188, 0.675], [1.221, 10.787, 13.216], [8.528, 9.268, 7.271], [6.016, 13.113, 1.746], [11.812, 10.405, 11.982], [11.82, 10.317, 7.082], [9.202, 3.652, 3.651], [6.682, 4.929, 10.55], [0.596, 11.089, 9.647], [1.863, 5.576, 1.925], [1.064, 6.932, 12.413], [6.726, 5.675, 2.322], [4.692, 8.305, 11.381], [3.279, 8.738, 0.739], [11.246, 7.415, 8.62], [5.585, 12.211, 9.336], [2.241, 6.516, 6.106], [10.303, 13.913, 6.897], [2.021, 1.868, 6.814], [11.815, 13.926, 0.985], [5.256, 1.863, 9.132]]}}, "run_times": ["melt and quench on a learned NEP in LAMMPS, and an anneal on PET-MAD-S 1.6, 6 runs (100 atoms): 700 to 1,375 s each on 4 vCPUs (AMD EPYC, Intel Xeon).", "r²SCAN+rVV10 relaxation in VASP, 6 runs (100 atoms): 312 to 4,293 s each on 16 vCPUs (AMD EPYC, Intel Xeon).", "r²SCAN response to a field in VASP, with no result, 3 runs: 163 to 4,804 s each on 16 vCPUs (AMD EPYC, Intel Xeon).", "r²SCAN+rVV10 elastic constants in VASP, 6 runs (100 atoms): 605 to 939 s each on 16 vCPUs (AMD EPYC, Intel Xeon).", "HSE06 levels in VASP, 4 runs (100 atoms): 120 to 176 s each on 16 vCPUs (Intel Xeon).", "r²SCAN optical spectrum in VASP, 4 runs (100 atoms): 333 to 541 s each on 16 vCPUs (AMD EPYC, Intel Xeon).", "r²SCAN response to a field in VASP (100 atoms): 1,903 s on 16 vCPUs (AMD EPYC).", "r²SCAN+rVV10 force constants in VASP (100 atoms): 486 s on 16 vCPUs (Intel Xeon)."]}